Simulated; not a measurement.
{"formula": "LaMgCrSnO6", "space_group": "Pc", "property": "electric field gradients and quadrupole couplings", "method": {"name": "r²SCAN+U (U = 1 eV on Cr)", "program": "dft", "known_error": "In our tests on 74 crystals, none a known magnet or with a U, 83 quadrupole couplings lay typically 10% from the measured ones, but small ones can be far off, and in four salts with nearly degenerate d orbitals Fe's Mössbauer splittings were mostly 1.6 to 3 times too large."}, "notes": ["The gradients are for atoms at rest. Vzz is the tensor's principal value of largest size. A coupling is the size of eQVzz/h, for the isotope's tabulated quadrupole moment Q (Stone, IAEA, INDC(NDS)-0833, 2021). A site's number counts its element's sites in the structure's order.", "Spin–orbit coupling is left out, which can move the gradients at and beside Sn. In our tests it moved some heavy elements' by next to nothing, and Bi's in Bi₂Se₃ by over half.", "The gradients are those of the magnetic state, whose order, uneven filling of the orbitals or slight distortion can give a site a gradient or an asymmetry that the structure's symmetry forbids. Where it makes a site's atoms differ, the largest is given. An NQR line leaves out the hyperfine field of that order, which would split it.", "The remaining notes are on the crystal's structure and ground state.", "In our tests on oxides, the gap in r²SCAN with a U missed measured ones by 0.5 eV on average, and was about as often too wide as too narrow.", "r²SCAN+U can choose the wrong magnetic order, or give one to a crystal that really has none."], "caution": "The crystal's structure or ground state is in some doubt; see the notes after the results.", "values": {"sites": {"La": {"Vzz_1e21_V_per_m2": -14.9, "asymmetry": 0.26, "Vzz_axis": "at 46° to its shortest bond (to O)", "isotope": "139La", "quadrupole_coupling_size_MHz": 74.4, "highest_NQR_line_MHz": 15.8}, "Mg": {"Vzz_1e21_V_per_m2": 0.86, "asymmetry": 0.44, "isotope": "25Mg", "quadrupole_coupling_size_MHz": 4.14, "highest_NQR_line_MHz": 1.2}, "Cr": {"Vzz_1e21_V_per_m2": 1.42, "asymmetry": 0.37, "isotope": "53Cr", "quadrupole_coupling_size_MHz": 5.17, "highest_NQR_line_MHz": 2.64}, "Sn": {"Vzz_1e21_V_per_m2": 2.69, "asymmetry": 0.42}, "O1": {"Vzz_1e21_V_per_m2": 7.26, "asymmetry": 0.07, "isotope": "17O", "quadrupole_coupling_size_MHz": 4.5, "highest_NQR_line_MHz": 1.35}, "O2": {"Vzz_1e21_V_per_m2": 5.98, "asymmetry": 0.28, "isotope": "17O", "quadrupole_coupling_size_MHz": 3.7, "highest_NQR_line_MHz": 1.09}, "O3": {"Vzz_1e21_V_per_m2": 7.16, "asymmetry": 0.14, "isotope": "17O", "quadrupole_coupling_size_MHz": 4.43, "highest_NQR_line_MHz": 1.33}, "O4": {"Vzz_1e21_V_per_m2": 6.42, "asymmetry": 0.23, "isotope": "17O", "quadrupole_coupling_size_MHz": 3.97, "highest_NQR_line_MHz": 1.18}, "O5": {"Vzz_1e21_V_per_m2": 7.38, "asymmetry": 0.2, "isotope": "17O", "quadrupole_coupling_size_MHz": 4.57, "highest_NQR_line_MHz": 1.36}, "O6": {"Vzz_1e21_V_per_m2": 6.22, "asymmetry": 0.7, "isotope": "17O", "quadrupole_coupling_size_MHz": 3.85, "highest_NQR_line_MHz": 1.07}}}, "structure": {"cell": {"a": 5.387, "b": 5.569, "c": 9.408, "beta": 124.41}, "sites": [["La", "2a", 0, 0.2139, 0], ["Mg", "2a", 0.4596, 0.3095, 0.5002], ["Cr", "2a", 0.2392, 0.2512, 0.7489], ["Sn", "2a", 0.7409, 0.2491, 0.2526], ["O", "2a", 0.0301, 0.4744, 0.8101], ["O", "2a", 0.1163, 0.0524, 0.3125], ["O", "2a", 0.3989, 0.4826, 0.187], ["O", "2a", 0.4849, 0.0584, 0.6874], ["O", "2a", 0.5736, 0.3038, 0.9952], ["O", "2a", 0.8531, 0.2242, 0.5032]], "relaxed_in": "r²SCAN+U (U = 1 eV on Cr)", "starting_structure": "a calculated one from the Alexandria database"}, "ground_state": {"method": "r²SCAN+U", "program": "dft", "energy_above_hull_meV_per_atom": 136, "magnetic_order": "ferromagnetic", "kind_of_order_is_decided_in_this_method": false}, "notes_on_the_results": {"notes": ["The remaining notes are on the crystal's structure and ground state.", "The magnetic order is undecided, since the lowest states are too close to rank with confidence.", "The gap depends on the order: in r²SCAN+U and on the same k-points, another state, with opposed spins and no net moment, has a gap that is 0.26 eV wider."]}, "run_times": {"this_property": ["r²SCAN+U single point with electric field gradients (20 atoms, 192 k-points, spin-polarised): 46 s on 16 vCPUs (AMD EPYC)."]}}